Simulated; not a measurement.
{"formula": "SrMg9Zn2", "space_group": "I4_1/amd", "property": "Bader charges", "method": {"name": "r²SCAN, with Bader's analysis of an all-electron density by linearised augmented plane waves (LAPW), on the structure that was relaxed by PAW", "program": "The DFT code, after a first analysis in the DFT code", "known_error": "LAPW is used since a first analysis by PAW showed a very flat density between the atoms. There a small change of the density can create, remove or multiply the electrons outside the atoms, and the DFT code warns that even a small error or strain can change an atom's charge by over 1 e. We give no figure for LAPW's own error, and these values are for one functional, one volume and one k-mesh, and for its default basis. A larger basis can still change or remove a faint maximum."}, "notes": ["Sites are numbered by element in the order of the structure's list, and are given only where an element's atoms differ by 0.05 e or more.", "A Bader charge is not an oxidation state: in a salt it's usually smaller, and in an alloy it also counts how the atoms share the space.", "Our own script averages the atoms' charges, and gives any maximum of the density on a bond between two like atoms of a non-metal or metalloid to those atoms.", "Electrons between the atoms, as in an electride, count as an atom's unless the density has a maximum there."], "structure": {"origin_choice": 2, "cell": {"a": 12.021, "c": 7.65}, "sites": [["Sr", "4a", 0, 0.75, 0.125], ["Mg", "4b", 0, 0.25, 0.375], ["Mg", "32i", 0.1234, 0.0505, 0.1891], ["Zn", "8d", 0, 0, 0.5]], "relaxed_in": "r²SCAN", "starting_structure": "a calculated one from the Alexandria database"}, "values": {"mean_charges_e": {"Sr": 1.3, "Mg": 0.75, "Zn": -4.02}, "charges_of_unlike_sites_e": {"Mg1": 1.15, "Mg2": 0.7}, "mean_basin_volumes_Å3": {"Sr": 23.5, "Mg": 15.6, "Zn": 56.1}}, "ground_state": {"method": "r²SCAN", "program": "dft", "energy_above_hull_meV_per_atom": 0, "magnetic_order": "none"}, "notes_on_the_results": {"notes": ["LAPW finds no maxima of the density that belong to no atom, but a small change of the density could create some.", "A run by PAW on the same build, with a cutoff of 700 eV, has no electrons outside the atoms, and the same charges within 0.03 e."]}, "run_times": {"this_property": ["r²SCAN single point with Bader charges (24 atoms, 160 k-points): 32 s on 16 vCPUs (AMD EPYC).", "r²SCAN all-electron LAPW single point with Bader charges (24 atoms, 160 k-points): 5.7 min on 4 vCPUs (Intel Xeon).", "r²SCAN single point with Bader charges (24 atoms, 160 k-points, 700 eV cutoff): 3.3 min on 4 vCPUs (Intel Xeon).", "Together these used 45 vCPU-minutes."]}}